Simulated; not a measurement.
{"material": "amorphous SiO₂/largely crystalline HfO₂ with an oxide layer of 75% Tb and 25% Sc", "family": "dipole layers between amorphous silica and largely crystalline hafnia", "design": {"dopant": "Sc", "codopant": "Tb", "share": 75}, "added_cations_1e14_per_cm2": {"Sc": 1.81, "Tb": 5.44}, "method": "Learned potentials made this structure. NEP89 quenched the two films, and PET-MAD relaxed them, and then, with every mass set to 25 u, melted the middle of the stack at 5000 K, held it at 3200 K for 4.5 ps, cooled it to 1400 K in 9 ps and then to 100 K, and relaxed it. r²SCAN in our DFT code at 500 eV (PAW, Γ point, dipole correction) then relaxed it for up to 12 steps, towards 0.12 eV/Å. Atoms tagged 0 stayed where the potentials put them, and those tagged 2 moved as one body. The undoped stacks' and crystalline oxides' values were calculated beforehand in our DFT code, with the same PAW files. A threshold shift is the vacuum step of a blank, which is the same stack with a layer of HfO₂, less this stack's. The learned potential is poor for open 4f shells, so it melted Y in place of Tb, and only the DFT relaxation tells the two apart. There Tb is trivalent, with its 4f electrons held in the core, so their levels are left out of the gap.", "check_against_measurements": "This method missed its check: for six elements, differences between mean shifts were 0.32 V off, where 0.25 was allowed and predicting no change gives 0.44. That supports a large change's direction, and not its size. The other quantities are unchecked. Measured with Sc alone, in other stacks: −0.05 V for a whole film of its oxide, with fixed charge taken out (Adachi et al., ECS Transactions 11(4), 157, 2007). No measured shift was compared for Tb.", "limits": "There is no silicon channel, gate metal or fixed charge, and the layer was put at the interface by hand. The potentials have no explicit long-range electrostatics. PET-MAD's energies favour large dipoles more than r²SCAN's do, so it probably exaggerates differences between layers. The slab's free faces can set its gap. The melt's height is fixed by an assumed volume for each oxide, which the added thickness mostly repeats.", "note": "This is one small glass. Its step scatters from glass to glass by 0.6 to 1.2 V, depending on the layer, so only the mean of many is a prediction. A state's shares are as our DFT code divides it among the atoms, and another division would give other shares.", "caution": "Some of these results are doubtful; see the notes after them.", "zero_of_the_shifts": "The blank only adds HfO₂ to HfO₂, which should shift nothing, yet its vacuum step lies 0.26 ± 0.05 V from that of the stack with no layer, for an unknown cause. So the zero of these shifts is unsure by about that much, and those from the blank were mostly more negative than the measured ones. This layer's mean shift is negative from the blank and positive from the stack with no layer, so the calculation doesn't show which way it moves a threshold.", "threshold_shift_of_all_cells_V": {"mean": -0.254, "standard_error": 0.078, "cells": 127, "mean_from_the_stack_with_no_layer": 0.014}, "r2SCAN": {"vacuum_step_hafnia_less_silica_eV": -0.906, "slab_gap_eV": 4.498, "highest_filled_state_shares": {"O": 0.95, "Si": 0.01, "Hf": 0.03, "Tb": 0.01, "Sc": 0.01}, "lowest_empty_state_shares": {"O": 0.39, "Si": 0.0, "Hf": 0.59, "Tb": 0.01, "Sc": 0.01}, "threshold_shift_V": -0.1, "largest_force_left_eV_per_angstrom": 0.053, "dopants": {"Sc": {"effective_coordination_number": 5.14, "oxygen_bond_angstrom": 2.066, "share_of_its_oxygens_on_Si": 0.3, "share_of_its_oxygens_on_Hf": 0.8}, "Tb": {"effective_coordination_number": 5.5, "oxygen_bond_angstrom": 2.293, "share_of_its_oxygens_on_Si": 0.44, "share_of_its_oxygens_on_Hf": 0.56}}, "Si_O_Si_bridges": 41, "oxygens_on_one_Si": 15, "O_O_bonds": 0}, "structure_from_the_learned_potentials": {"cell_angstrom": [10.5, 10.5, 29.0], "elements": "O Si O Si O O O O O O Si O Si O O O O Si O Si O O O Si O O Si O O O O Si Si Si O O Si O Si O O O O O O O Si Si Si O Si O Si Si O Si O O O O Si O Si Si O O O O O O Si O O Hf O O Hf Hf Hf Hf O Hf O O Hf O Hf Hf Hf Hf O Hf O O O Hf O O Hf Hf O O O O O O O O O O O Hf Hf O O O O O Hf O Hf Hf O Hf Hf O O O Hf O O O O O O O Hf O O O O O O O Tb O Tb O Tb O O O O Tb Sc O O Sc O O Tb O O Tb", "tags": "01110011101001001010010001100110000011100011000111010000011110111111101121121222211212222111122112211222212212121121222121121112222112111112121111111111111111111111", "positions_angstrom": [[3.092, 1.121, 7.596], [5.23, 6.787, 11.339], [5.224, 5.931, 9.932], [6.644, 8.606, 10.992], [2.183, 6.984, 5.805], [3.866, 6.94, 7.846], [1.684, 2.268, 9.466], [0.171, 6.312, 10.552], [2.877, 10.103, 12.371], [9.058, 6.115, 8.514], [1.883, 9.645, 11.187], [5.565, 9.463, 7.438], [1.804, 0.98, 8.562], [0.619, 4.433, 8.772], [3.583, 2.873, 5.782], [0.832, 9.074, 6.444], [9.639, 3.202, 10.384], [8.568, 6.41, 7.004], [1.961, 10.316, 9.69], [7.041, 9.083, 8.0], [3.903, 4.361, 8.079], [8.986, 1.855, 15.426], [1.005, 6.893, 8.117], [4.42, 4.039, 6.565], [9.868, 6.897, 6.115], [6.876, 7.116, 11.662], [7.759, 0.826, 11.662], [9.535, 0.22, 5.436], [8.294, 2.97, 8.065], [2.182, 8.099, 10.84], [5.037, 8.404, 10.907], [8.001, 0.454, 5.968], [0.483, 0.132, 6.17], [3.167, 1.306, 5.991], [6.786, 10.088, 5.23], [8.024, 4.979, 6.381], [0.761, 3.403, 10.022], [6.968, 4.046, 13.429], [6.276, 3.276, 12.112], [7.524, 7.674, 7.246], [7.779, 2.079, 5.79], [0.487, 0.898, 7.617], [7.285, 8.894, 9.559], [7.193, 9.799, 11.952], [7.997, 10.326, 7.498], [5.934, 3.531, 6.772], [3.774, 6.914, 6.201], [8.186, 2.807, 9.716], [1.765, 6.598, 11.062], [4.297, 6.308, 12.503], [7.532, 3.424, 6.714], [2.326, 5.606, 15.108], [3.947, 5.738, 8.952], [5.308, 9.598, 5.841], [4.627, 8.132, 5.49], [0.841, 7.464, 6.593], [4.285, 0.281, 5.424], [7.878, 1.241, 10.093], [9.176, 1.06, 12.379], [1.562, 6.093, 12.563], [10.123, 10.382, 13.081], [4.343, 5.45, 5.737], [0.074, 5.924, 8.97], [0.771, 5.148, 15.365], [7.147, 3.635, 10.707], [1.325, 3.799, 11.453], [6.615, 1.688, 12.395], [2.703, 5.75, 10.022], [9.105, 9.501, 13.935], [1.712, 0.873, 5.359], [6.267, 4.129, 14.952], [0.361, 9.691, 11.793], [3.854, 3.192, 21.763], [6.564, 4.999, 18.223], [2.608, 4.844, 19.847], [9.055, 8.438, 23.717], [9.231, 10.359, 19.656], [10.352, 3.187, 23.346], [2.44, 8.44, 22.245], [5.104, 3.188, 23.347], [6.575, 10.188, 21.955], [4.589, 1.733, 16.862], [8.265, 8.512, 19.927], [9.104, 6.687, 21.76], [7.702, 1.566, 16.835], [9.054, 1.44, 23.717], [10.351, 6.687, 23.345], [10.353, 10.187, 23.346], [7.688, 1.438, 22.242], [1.238, 5.305, 18.255], [0.502, 7.024, 19.004], [4.006, 3.271, 19.506], [0.906, 0.86, 16.675], [9.104, 10.186, 21.76], [3.806, 8.441, 23.721], [0.42, 2.103, 15.294], [7.928, 1.411, 20.196], [3.805, 4.944, 23.722], [2.439, 4.941, 22.246], [4.127, 6.84, 19.464], [2.846, 8.417, 20.077], [0.996, 4.938, 23.768], [3.805, 1.441, 23.72], [9.055, 4.939, 23.718], [1.326, 6.69, 21.957], [10.273, 4.63, 19.377], [9.105, 3.188, 21.759], [6.248, 8.437, 23.766], [2.759, 1.435, 20.185], [6.577, 3.187, 21.957], [3.065, 10.252, 17.991], [5.103, 10.187, 23.347], [1.529, 1.154, 18.495], [2.852, 2.649, 17.894], [6.247, 1.437, 23.768], [5.454, 6.683, 17.687], [1.326, 3.188, 21.958], [1.326, 10.19, 21.957], [7.69, 4.938, 22.242], [7.829, 3.201, 17.999], [2.438, 1.439, 22.246], [4.108, 10.165, 19.692], [10.311, 1.788, 19.301], [7.688, 8.438, 22.242], [3.176, 9.933, 14.358], [2.445, 8.566, 15.588], [8.139, 6.494, 17.994], [3.854, 10.189, 21.762], [5.102, 6.687, 23.346], [6.575, 6.687, 21.955], [3.855, 6.691, 21.762], [5.131, 3.592, 17.752], [5.059, 1.323, 18.924], [0.997, 8.438, 23.77], [5.334, 8.595, 19.43], [5.168, 5.059, 19.761], [8.93, 3.177, 19.698], [2.896, 6.673, 17.822], [7.778, 4.917, 20.078], [0.997, 1.437, 23.77], [6.164, 0.246, 16.448], [6.247, 4.937, 23.768], [0.535, 9.866, 19.021], [0.791, 0.638, 13.947], [6.997, 8.496, 17.961], [9.856, 5.58, 14.509], [1.543, 8.48, 17.652], [3.523, 1.15, 15.285], [4.005, 6.85, 15.701], [0.945, 3.767, 14.111], [4.861, 8.866, 14.47], [0.68, 3.947, 16.574], [4.723, 3.504, 12.057], [3.152, 4.539, 13.157], [8.695, 6.415, 16.005], [7.187, 5.005, 15.988], [4.809, 4.815, 14.85], [9.247, 6.545, 19.703], [8.337, 10.417, 17.856], [7.552, 8.016, 15.848], [10.21, 4.797, 12.497], [6.169, 2.605, 15.625], [0.334, 6.363, 16.574], [6.972, 9.534, 14.522]]}, "structure_after_r2SCAN": {"cell_angstrom": [10.5, 10.5, 29.0], "elements": "O Si O Si O O O O O O Si O Si O O O O Si O Si O O O Si O O Si O O O O Si Si Si O O Si O Si O O O O O O O Si Si Si O Si O Si Si O Si O O O O Si O Si Si O O O O O O Si O O Hf O O Hf Hf Hf Hf O Hf O O Hf O Hf Hf Hf Hf O Hf O O O Hf O O Hf Hf O O O O O O O O O O O Hf Hf O O O O O Hf O Hf Hf O Hf Hf O O O Hf O O O O O O O Hf O O O O O O O Tb O Tb O Tb O O O O Tb Sc O O Sc O O Tb O O Tb", "tags": "01110011101001001010010001100110000011100011000111010000011110111111101121121222211212222111122112211222212212121121222121121112222112111112121111111111111111111111", "positions_angstrom": [[3.092, 1.121, 7.596], [5.252, 6.875, 11.311], [5.223, 5.981, 9.925], [6.698, 8.662, 10.989], [2.183, 6.984, 5.805], [3.866, 6.94, 7.846], [1.717, 2.263, 9.469], [0.193, 6.327, 10.531], [2.994, 10.2, 12.217], [9.058, 6.115, 8.514], [1.961, 9.652, 11.121], [5.565, 9.463, 7.438], [1.804, 0.98, 8.562], [0.635, 4.434, 8.75], [3.583, 2.873, 5.782], [0.832, 9.074, 6.444], [9.685, 3.202, 10.361], [8.568, 6.41, 7.004], [1.97, 10.281, 9.618], [7.041, 9.083, 8.0], [3.903, 4.361, 8.079], [9.193, 2.019, 15.291], [1.005, 6.893, 8.117], [4.42, 4.039, 6.565], [9.868, 6.897, 6.115], [6.9, 7.168, 11.641], [7.866, 0.87, 11.625], [9.535, 0.22, 5.436], [8.294, 2.97, 8.065], [2.256, 8.103, 10.792], [5.092, 8.49, 10.869], [8.001, 0.454, 5.968], [0.483, 0.132, 6.17], [3.167, 1.306, 5.991], [6.786, 10.088, 5.23], [8.024, 4.979, 6.381], [0.8, 3.41, 10.006], [7.162, 4.172, 13.295], [6.4, 3.347, 12.058], [7.524, 7.674, 7.246], [7.779, 2.079, 5.79], [0.487, 0.898, 7.617], [7.336, 8.919, 9.549], [7.29, 9.852, 11.93], [7.997, 10.326, 7.498], [5.934, 3.531, 6.772], [3.774, 6.914, 6.201], [8.239, 2.819, 9.691], [1.792, 6.621, 11.032], [4.321, 6.44, 12.495], [7.532, 3.424, 6.714], [2.509, 5.723, 15.013], [3.947, 5.738, 8.952], [5.308, 9.598, 5.841], [4.627, 8.132, 5.49], [0.841, 7.464, 6.593], [4.285, 0.281, 5.424], [7.937, 1.255, 10.056], [9.295, 1.097, 12.311], [1.596, 6.13, 12.526], [10.27, 10.451, 13.032], [4.343, 5.45, 5.737], [0.077, 5.92, 8.96], [0.944, 5.282, 15.262], [7.204, 3.675, 10.626], [1.377, 3.821, 11.422], [6.762, 1.765, 12.382], [2.709, 5.732, 10.013], [9.295, 9.583, 13.932], [1.712, 0.873, 5.359], [6.468, 4.302, 14.82], [0.46, 9.694, 11.762], [4.187, 3.465, 21.555], [6.834, 5.242, 18.041], [2.922, 5.13, 19.645], [9.388, 8.711, 23.509], [9.528, 10.628, 19.454], [10.685, 3.46, 23.137], [2.773, 8.712, 22.036], [5.437, 3.46, 23.139], [6.908, 10.46, 21.747], [4.794, 1.925, 16.695], [8.566, 8.779, 19.732], [9.437, 6.959, 21.551], [7.911, 1.797, 16.71], [9.388, 1.713, 23.509], [10.684, 6.96, 23.137], [10.686, 10.459, 23.138], [8.022, 1.71, 22.034], [1.514, 5.565, 18.065], [0.788, 7.292, 18.8], [4.31, 3.534, 19.308], [1.188, 0.973, 16.525], [9.437, 10.459, 21.552], [4.139, 8.713, 23.512], [0.626, 2.225, 15.188], [8.239, 1.685, 19.986], [4.138, 5.217, 23.513], [2.772, 5.213, 22.038], [4.406, 7.076, 19.262], [3.138, 8.688, 19.842], [1.329, 5.21, 23.559], [4.138, 1.714, 23.512], [9.388, 5.212, 23.51], [1.66, 6.962, 21.748], [10.589, 4.911, 19.238], [9.438, 3.461, 21.551], [6.581, 8.71, 23.557], [3.067, 1.693, 19.981], [6.91, 3.46, 21.748], [3.41, 10.557, 17.762], [5.436, 10.46, 23.138], [1.818, 1.422, 18.323], [3.133, 2.901, 17.695], [6.58, 1.71, 23.56], [5.71, 6.915, 17.53], [1.659, 3.461, 21.75], [1.659, 10.462, 21.749], [8.023, 5.21, 22.034], [8.129, 3.466, 17.798], [2.772, 1.712, 22.038], [4.417, 10.421, 19.495], [10.594, 2.067, 19.058], [8.022, 8.711, 22.034], [3.333, 10.133, 14.194], [2.621, 8.75, 15.382], [8.403, 6.748, 17.791], [4.187, 10.462, 21.554], [5.436, 6.96, 23.137], [6.908, 6.96, 21.747], [4.188, 6.963, 21.553], [5.412, 3.823, 17.574], [5.374, 1.583, 18.756], [1.33, 8.711, 23.561], [5.618, 8.842, 19.266], [5.471, 5.301, 19.593], [9.235, 3.46, 19.49], [3.164, 6.927, 17.614], [8.08, 5.188, 19.873], [1.33, 1.71, 23.561], [6.378, 0.419, 16.348], [6.58, 5.209, 23.559], [0.863, 10.152, 18.919], [0.953, 0.763, 13.821], [7.25, 8.754, 17.787], [10.013, 5.664, 14.42], [1.826, 8.765, 17.489], [3.741, 1.377, 15.079], [4.222, 7.037, 15.472], [1.112, 3.877, 14.029], [5.017, 9.07, 14.294], [0.881, 4.1, 16.484], [4.851, 3.566, 12.026], [3.245, 4.592, 13.109], [8.889, 6.651, 15.817], [7.391, 5.217, 15.808], [4.998, 4.944, 14.719], [9.535, 6.811, 19.496], [8.636, 10.652, 17.655], [7.645, 8.18, 15.66], [10.242, 4.825, 12.453], [6.406, 2.772, 15.473], [0.533, 6.539, 16.411], [7.102, 9.783, 14.434]]}, "notes_on_the_results": {"known_limit": "Where our DFT code holds a lanthanide's 4f shell in the core, it uses pslibrary's PAW files with an added f projector. That projector was set by agreement with VASP, so a repeat in VASP isn't wholly independent. "}, "run_times": ["melt and quench of 2 cells with the learned potential PET-MAD, 64 runs (164 atoms): 1,965 to 4,419 s each on 4 vCPUs (AMD EPYC, Intel Xeon).", "r²SCAN relaxation in our DFT code, 128 runs (164 atoms): 109 to 863 s each on 16 vCPUs (AMD EPYC, Intel Xeon).", "HSE06 single point in our DFT code, 4 runs (164 atoms): 542 to 845 s each on 16 vCPUs (AMD EPYC, Intel Xeon)."]}